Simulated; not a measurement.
{"title": "HF replacing H on (*Si)₃SiH, with a second HF as the proton's relay, on Si(111), with one H on each top Si atom", "sort": "exchange of an end group", "process": "chemical etching, by neutral molecules or atoms in a vacuum, with no ions, light or solvent", "equation": "(*Si)₃SiH + HF(g) + HF(g) → (*Si)₃SiF + HF(g) + H₂(g)", "notation": "A star marks an atom that is bound to the rest of the solid, a dot a dangling bond, and (g) one molecule or atom in the gas.", "surface": "Si(111), with one H on each top Si atom.", "molecules": ["HF, hydrogen fluoride"], "series": [{"series": "A molecule breaks one of a surface atom's bonds (the etchant: HF; the surface: Si(111), with one H on each top Si atom; the site: 1; the bond: to H; the atom's end groups: H; the atom's bonds to the solid: 3)", "what_changes": "the proton's relay", "here": "HF"}, {"series": "A molecule breaks one of a surface atom's bonds (the etchant: HF; the proton's relay: HF; the atom's end groups: H; the atom's bonds to the solid: 3; the kind of bond: an end group's)", "what_changes": "the surface and its site", "here": "Si(111), with one H on each top Si atom; site 1; (*Si)₃SiH; bond to H"}], "method": {"slab": "The slab was cut from the bulk crystal, with 3 bilayers and an H-capped back. The lowest bilayer and its H are held. For this record DFT relaxed all but the 27 held atoms of the slab's 72 (Si₅₄H₁₈), in a periodic cell of 11.53 by 11.53 Å at 120° (1.15 nm²) that is 25 Å high.", "dft": "Plane-wave PAW DFT, with a cutoff of 570 eV (around which the plane waves fade out), a 2×2 mesh of k-points shifted from Γ by 0.5 and 0.5 of a step, Gaussian smearing of 0.01 eV and a dipole correction. Each gas is one molecule in a box, at the same cutoff. Structures were converged on r²SCAN+rVV10's own forces, to 0.03 eV/Å unless a doubt says otherwise, by our optimiser, in which a learned potential only chooses the next point. Each energy is then a single point with a search for lower electronic states, magnetic ones included. The values in HSE06-D3(BJ), rev-vdW-DF2, RPBE and ωB97M-V are such single points on r²SCAN+rVV10's structures, and not those methods' own minima or saddles. RPBE has no dispersion term, so can put a state that dispersion binds, as it does a large adsorbed molecule, far too high.", "search": "Paths were searched with the potential PET-MAD (PET-MAD-S 1.6, learned from r²SCAN without spin), with D3(BJ) added. From 1 choice of reacting atoms it relaxed 179 poses with the bonds half made, tried to climb from 26 of them to saddles, and drove the bonds from 16 other starts, and found 42 paths, repeats included. 5 of the lowest paths were then tried in DFT. The record gives one that runs downhill from the gas if there is one, and otherwise the lowest, preferring those without side reactions. Each saddle has a negative curvature in DFT, and was followed down on both sides. A lower path, or another reaction altogether, may exist. Any barrier between the gas and the path's start wasn't searched for in DFT. Beside those counts, a second search from 40 new starts, with another learned potential, offered DFT two further paths. The path that is given came from it. The lowest product was also sought by a second search, from new starts.", "clusters": "A value “on a cluster” is the slab's in ωB97M-V, plus the named method's less ωB97M-V's on H12F2Si4, which is cut from each structure around the reacting atoms, with H on its 9 cut bonds. A gas is its own cluster. Those runs are the DFT code's, all-electron and scalar-relativistic, with the functionals in x2c-TZVPPall with added diffuse functions, and with no counterpoise correction. CCSD(T) is on restricted Hartree–Fock orbitals, with a frozen core and frozen natural orbitals, in x2c-TZVPPall, and MP2 adds the step to x2c-QZVPPall with diffuse functions, without extrapolating. Whatever the cluster leaves out, such as most of a molecule's binding by dispersion, stays the hybrid's. As a test of the cut, the change from r²SCAN+rVV10 to ωB97M-V in the barrier differs by 0.00 eV between cluster and slab, or 0% of that value.", "zero_point_terms": "They are harmonic, from the vibrations of 9 atoms at and around the reacting bonds, with all the others held.", "warnings": "The optimiser's points go through the program's interface for dynamics, which can warn of a trajectory's energy whenever the search jumps to an unrelated structure. A real change of electronic state at a given structure shows against its single point, and is then listed as a doubt."}, "known_errors": ["Where 17 saddles from the same search were set against experiments, mostly for small molecules on silicon and metals, r²SCAN+rVV10's energy from the gas was off by 0.38 eV on average (70% of their mean size), and too low in 16. Against seven measured activation energies of eliminations from silanes, halodisilanes and germanes in the gas, r²SCAN+rVV10 with zero-point terms was off by 0.18 eV on average (8%), and missed our mark on the changes between like reactions (0.28 eV off, or about 100% of their mean size). On those molecules ωB97M-V (7%) and CCSD(T) (5%) met our marks. The highest step of one atom's removal didn't predict the measured activation energies of eight whole etches of Si and SiO₂, and missed our mark. Three of those, all by halogens or their atoms, had a stage for which no path to a stable product was found, and the other five were off by 0.8 eV on average (about 80%).", "In a random 44 steps with a whole barrier, a harder search from another seed moved that by a mean 0.04 eV (3%), and lowered no highest saddle by over 0.05 eV, but in two it found only a barrier 0.3 or 0.5 eV (5 or 48%) higher. Of eight with a partial or stray path, it lowered one by 1.05 eV (75% of those barriers' mean). Of 11 with no barrier, it gave a saddle in one. ", "Energies are electronic ones, extrapolated to no smearing, with no zero-point, thermal or entropy terms and no spin–orbit coupling. They hold for this slab and coverage, and the slab's size wasn't varied for this case."], "reacting_bonds": {"mechanism_searched": "The reacting Si atom gains F, and the H atom from which it parts gains H. The proton goes by way of a second HF, which takes it and gives up one of its own.", "site_and_mechanism": "by a relay", "bonds_to_form": ["Si46–F73", "F75–H74", "H64–H76"], "bonds_to_break": ["F73–H74", "F75–H76", "Si46–H64"]}, "outcome": "One saddle was found on the path.", "values": [{"quantity": "barrier", "definition": "The energy of the saddle less that of the path's start.", "eV": {"r²SCAN+rVV10": 1.25, "CCSD(T) on a cluster": 1.76, "HSE06-D3(BJ)": 1.48, "rev-vdW-DF2": 1.17, "RPBE": 1.45, "ωB97M-V": 1.55}, "agreement": "The slab's 4 methods with dispersion span 0.38 eV, or 30% of r²SCAN+rVV10's value.", "zero_point_term_to_add_eV": {"r²SCAN+rVV10": -0.11}}, {"quantity": "saddle's energy from the gas", "definition": "The energy of the saddle less that of the reactants apart. It's negative where the saddle lies below the gas's level.", "eV": {"r²SCAN+rVV10": 0.74, "CCSD(T) on a cluster": 1.34, "HSE06-D3(BJ)": 1.03, "rev-vdW-DF2": 0.71, "RPBE": 1.33, "ωB97M-V": 1.11}, "agreement": "The slab's 4 methods with dispersion agree on the sign, and span 0.40 eV, or 54% of r²SCAN+rVV10's value. RPBE, without dispersion, has the same sign as r²SCAN+rVV10.", "zero_point_term_to_add_eV": {"r²SCAN+rVV10": 0.01}}, {"quantity": "reverse barrier", "definition": "The energy of the saddle less that of the path's end.", "eV": {"r²SCAN+rVV10": 2.09, "CCSD(T) on a cluster": 2.55, "HSE06-D3(BJ)": 2.19, "rev-vdW-DF2": 2.01, "RPBE": 2.27, "ωB97M-V": 2.36}, "agreement": "The slab's 4 methods with dispersion span 0.35 eV, or 17% of r²SCAN+rVV10's value.", "zero_point_term_to_add_eV": {"r²SCAN+rVV10": 0.01}}, {"quantity": "adsorption energy", "definition": "The energy of the path's start less that of the reactants apart. It's negative where the gas binds, before it reacts. Only places near the reacting sites were searched.", "eV": {"r²SCAN+rVV10": -0.51, "CCSD(T) on a cluster": -0.42, "HSE06-D3(BJ)": -0.46, "rev-vdW-DF2": -0.46, "RPBE": -0.12, "ωB97M-V": -0.44}, "agreement": "The slab's 4 methods with dispersion agree on the sign, and span 0.07 eV, or 14% of r²SCAN+rVV10's value. RPBE, without dispersion, has the same sign as r²SCAN+rVV10.", "zero_point_term_to_add_eV": {"r²SCAN+rVV10": 0.11}}, {"quantity": "reaction energy", "definition": "The energy of the products apart less that of the reactants apart. It's negative where the step releases energy. The surface after was relaxed from this path's end, and may not be in its lowest form.", "eV": {"r²SCAN+rVV10": -1.02, "CCSD(T) on a cluster": -0.91, "HSE06-D3(BJ)": -0.84, "rev-vdW-DF2": -0.98, "RPBE": -0.85, "ωB97M-V": -0.94}, "agreement": "The slab's 4 methods with dispersion agree on the sign, and span 0.18 eV, or 18% of r²SCAN+rVV10's value. RPBE, without dispersion, has the same sign as r²SCAN+rVV10.", "zero_point_term_to_add_eV": {"r²SCAN+rVV10": -0.12}}, {"quantity": "reaction energy before anything leaves", "definition": "The energy of the path's end less that of the reactants apart.", "eV": {"r²SCAN+rVV10": -1.35, "CCSD(T) on a cluster": -1.22, "HSE06-D3(BJ)": -1.17, "rev-vdW-DF2": -1.29, "RPBE": -0.94, "ωB97M-V": -1.25}, "agreement": "The slab's 4 methods with dispersion agree on the sign, and span 0.18 eV, or 13% of r²SCAN+rVV10's value. RPBE, without dispersion, has the same sign as r²SCAN+rVV10.", "zero_point_term_to_add_eV": {"r²SCAN+rVV10": 0.0}}, {"quantity": "desorption energy of what leaves", "definition": "The energy of the products apart less that of the path's end. It includes the surface's relaxation afterwards, and no barrier to it was searched for.", "eV": {"r²SCAN+rVV10": 0.32, "CCSD(T) on a cluster": 0.3, "HSE06-D3(BJ)": 0.33, "rev-vdW-DF2": 0.31, "RPBE": 0.09, "ωB97M-V": 0.32}, "agreement": "The slab's 4 methods with dispersion agree on the sign, and span 0.02 eV, or 6% of r²SCAN+rVV10's value. RPBE, without dispersion, has the same sign as r²SCAN+rVV10.", "zero_point_term_to_add_eV": {"r²SCAN+rVV10": -0.12}}], "rate_constants": {"about": "log₁₀ of rates in s⁻¹ over one saddle at one site, by harmonic transition-state theory. Each takes its method's energies, and r²SCAN+rVV10's quantum vibrations of the atoms that the zero-point terms cover, with those under 50 cm⁻¹ raised to that. The spread is that of the methods with dispersion. It isn't the whole error, since tunnelling, other paths, anharmonic motion and the other atoms' entropy are left out. None is given where a barrier is too low for the theory, or from a molecule that the method binds by under 3kT. They haven't been checked against measurements, and aren't rates of growth or etching.", "tables": [{"of": "From the path's start over the saddle. The molecule can desorb instead, so this doesn't rank gases by how readily they react.", "rates": [{"celsius": 25, "log10_per_second": {"r²SCAN+rVV10": -7.8, "CCSD(T) on a cluster": -16.4, "HSE06-D3(BJ)": -11.8, "rev-vdW-DF2": -6.5, "RPBE": null, "ωB97M-V": -12.9}, "spread_in_decades": 9.9}, {"celsius": 250, "log10_per_second": {"r²SCAN+rVV10": 0.2, "CCSD(T) on a cluster": -4.6, "HSE06-D3(BJ)": -2.0, "rev-vdW-DF2": 1.0, "RPBE": null, "ωB97M-V": -2.6}, "spread_in_decades": 5.6}, {"celsius": 600, "log10_per_second": {"r²SCAN+rVV10": 4.4, "CCSD(T) on a cluster": 1.5, "HSE06-D3(BJ)": 3.1, "rev-vdW-DF2": 4.9, "RPBE": null, "ωB97M-V": 2.7}, "spread_in_decades": 3.4}]}, {"of": "Backwards from the path's end over the saddle. The molecule can desorb instead, so this doesn't rank gases by how readily they react.", "rates": [{"celsius": 25, "log10_per_second": {"r²SCAN+rVV10": -24.0, "CCSD(T) on a cluster": -31.9, "HSE06-D3(BJ)": -25.8, "rev-vdW-DF2": -22.8, "RPBE": null, "ωB97M-V": -28.7}, "spread_in_decades": 9.1}, {"celsius": 250, "log10_per_second": {"r²SCAN+rVV10": -9.4, "CCSD(T) on a cluster": -13.9, "HSE06-D3(BJ)": -10.4, "rev-vdW-DF2": -8.7, "RPBE": null, "ωB97M-V": -12.1}, "spread_in_decades": 5.2}]}]}, "notes": ["A separate search over sites and conformers found no product of this equation alone that lies more than 0.05 eV below this path's."], "states": {"about": "All of these are r²SCAN+rVV10's, unless a key names another method. An atom's number is its place in the cell, and a bonded neighbour is any atom within about 1.3 times the sum of the covalent radii, which at a saddle can be a mere contact. Energies count from the surface before the step, with any arriving gas far away. An imaginary wavenumber is from DFT's curvature along a direction that the optimiser's model gave, so its size is a lower limit. Stiff vibrations are the harmonic ones above 1300 cm⁻¹, of the atoms around the reacting bonds alone. Bader's charges are left out where their basins were doubtful, and on a slab with covalent bonds between like atoms, where their signs can mislead. Löwdin's are on another scale, and are too positive by the electrons that their orbitals miss, as their mean shows. A slab's gap and edges are those of the whole thin slab at its k-points, surface states and underside included, so they aren't the material's own. Those points omit Γ, so they can overstate even the slab's gap, and serve only to compare states. Where a molecule has no bound empty level, its LUMO is a state of its box. The dipole is the whole cell's, and is positive where its positive end is on top.", "in_order": [{"state": "the surface before the step", "is": "a minimum", "lengths_Å": {"Si46–H64": 1.49}, "stiff_vibrations_per_cm": [2150], "bonded_neighbours_Å": {"Si46": "H64 1.49, Si45 2.34, Si37 2.35, Si43 2.35", "H64": "Si46 1.49"}, "loewdin_charges_e": {"Si46": 0.15, "H64": -0.05, "mean of all atoms": 0.04}, "gap_eV": {"r²SCAN+rVV10": 1.42, "HSE06-D3(BJ)": 1.85}, "band_edges_from_the_vacuum_eV": {"r²SCAN+rVV10": {"highest_filled": -5.04, "lowest_empty": -3.62}, "HSE06-D3(BJ)": {"highest_filled": -5.27, "lowest_empty": -3.43}}, "dipole_e_Å": 0.0}, {"state": "the first arriving gas", "is": "a molecule of HF", "lengths_Å": {"F73–H74": 0.92}, "stiff_vibrations_per_cm": [4095], "bonded_neighbours_Å": {"F73": "H74 0.92", "H74": "F73 0.92"}, "loewdin_charges_e": {"F73": -0.46, "H74": 0.53, "mean of all atoms": 0.04}, "homo_lumo_gap_eV": {"r²SCAN+rVV10": 9.73, "HSE06-D3(BJ)": 10.74}}, {"state": "the second arriving gas", "is": "a molecule of HF", "lengths_Å": {"F75–H76": 0.92}, "stiff_vibrations_per_cm": [4095], "bonded_neighbours_Å": {"F75": "H76 0.92", "H76": "F75 0.92"}, "loewdin_charges_e": {"F75": -0.46, "H76": 0.53, "mean of all atoms": 0.04}, "homo_lumo_gap_eV": {"r²SCAN+rVV10": 9.73, "HSE06-D3(BJ)": 10.74}}, {"state": "the path's start", "is": "a minimum", "energy_eV": -0.51, "lengths_Å": {"Si46–F73": 5.33, "F75–H74": 1.72, "H64–H76": 1.57, "F73–H74": 0.93, "F75–H76": 0.94, "Si46–H64": 1.51}, "stiff_vibrations_per_cm": [2042, 3633, 3822], "bonded_neighbours_Å": {"Si46": "H64 1.51, Si45 2.34, Si43 2.35, Si37 2.35", "H64": "Si46 1.51", "F73": "H74 0.93", "H74": "F73 0.93", "F75": "H76 0.94", "H76": "F75 0.94"}, "loewdin_charges_e": {"Si46": 0.16, "H64": -0.1, "F73": -0.48, "H74": 0.5, "F75": -0.43, "H76": 0.49, "mean of all atoms": 0.04}, "gap_eV": {"r²SCAN+rVV10": 1.42, "HSE06-D3(BJ)": 1.84}, "dipole_e_Å": -0.26}, {"state": "the saddle", "is": "a saddle", "energy_eV": 0.74, "lengths_Å": {"Si46–F73": 2.04, "F75–H74": 1.13, "H64–H76": 0.94, "F73–H74": 1.15, "F75–H76": 1.24, "Si46–H64": 1.7}, "angles_deg": {"H74–F73–Si46": 109, "H64–Si46–F73": 77, "F73–H74–F75": 159, "H76–F75–H74": 82, "F75–H76–H64": 163, "Si46–H64–H76": 122}, "imaginary_wavenumber_per_cm": 1046, "stiff_vibrations_per_cm": [1379, 1472, 1773, 2178], "bonded_neighbours_Å": {"Si46": "H64 1.70, F73 2.04, Si37 2.34, Si45 2.37, Si43 2.39", "H64": "H76 0.94, Si46 1.70", "F73": "H74 1.15, Si46 2.04", "H74": "F75 1.13, F73 1.15", "F75": "H74 1.13, H76 1.24", "H76": "H64 0.94, F75 1.24"}, "loewdin_charges_e": {"Si46": 0.46, "H64": -0.11, "F73": -0.47, "H74": 0.47, "F75": -0.42, "H76": 0.31, "mean of all atoms": 0.04}, "gap_eV": {"r²SCAN+rVV10": 1.42, "HSE06-D3(BJ)": 1.85}, "dipole_e_Å": -0.12}, {"state": "the path's end", "is": "a minimum", "energy_eV": -1.35, "lengths_Å": {"Si46–F73": 1.65, "F75–H74": 0.93, "H64–H76": 0.74, "F73–H74": 1.72, "F75–H76": 2.66, "Si46–H64": 4.76}, "stiff_vibrations_per_cm": [3837, 4400], "bonded_neighbours_Å": {"Si46": "F73 1.65, Si45 2.34, Si43 2.34, Si37 2.35", "H64": "H76 0.74", "F73": "Si46 1.65", "H74": "F75 0.93", "F75": "H74 0.93", "H76": "H64 0.74"}, "loewdin_charges_e": {"Si46": 0.66, "H64": 0.03, "F73": -0.47, "H74": 0.49, "F75": -0.47, "H76": 0.04, "mean of all atoms": 0.04}, "gap_eV": {"r²SCAN+rVV10": 1.41, "HSE06-D3(BJ)": 1.84}, "dipole_e_Å": -0.32}, {"state": "the surface after the step", "is": "a minimum", "lengths_Å": {"Si46–F73": 1.62}, "bonded_neighbours_Å": {"Si46": "F73 1.62, Si37 2.35, Si45 2.35, Si43 2.35", "F73": "Si46 1.62"}, "loewdin_charges_e": {"Si46": 0.71, "F73": -0.48, "mean of all atoms": 0.04}, "gap_eV": {"r²SCAN+rVV10": 1.41, "HSE06-D3(BJ)": 1.84}, "band_edges_from_the_vacuum_eV": {"r²SCAN+rVV10": {"highest_filled": -5.24, "lowest_empty": -3.82}, "HSE06-D3(BJ)": {"highest_filled": -5.48, "lowest_empty": -3.64}}, "dipole_e_Å": -0.13}, {"state": "the first leaving gas", "is": "a molecule of HF", "lengths_Å": {"F75–H74": 0.92}, "stiff_vibrations_per_cm": [4092], "bonded_neighbours_Å": {"H74": "F75 0.92", "F75": "H74 0.92"}, "loewdin_charges_e": {"H74": 0.53, "F75": -0.46, "mean of all atoms": 0.04}, "homo_lumo_gap_eV": {"r²SCAN+rVV10": 9.74, "HSE06-D3(BJ)": 10.74}}, {"state": "the second leaving gas", "is": "a molecule of H₂", "lengths_Å": {"H64–H76": 0.74}, "stiff_vibrations_per_cm": [4431], "bonded_neighbours_Å": {"H64": "H76 0.74", "H76": "H64 0.74"}, "loewdin_charges_e": {"H64": 0.04, "H76": 0.04, "mean of all atoms": 0.04}, "homo_lumo_gap_eV": {"r²SCAN+rVV10": 10.91, "HSE06-D3(BJ)": 11.49}}]}, "structures": {"about": "Positions in Å of the reacting groups and the atoms that hold them, with the vacuum along +z. The minima and saddles are r²SCAN+rVV10's. The slab is periodic in its plane, so two bonded atoms may be printed a cell apart.", "the path's start": "Si37 5.78 5.55 13.76; Si43 1.91 5.56 13.76; Si45 3.84 2.20 13.75; Si46 3.84 4.43 14.47; H64 3.80 4.44 15.98; F73 7.68 2.22 17.43; H74 6.91 2.73 17.54; F75 5.48 3.67 17.68; H76 4.91 3.90 16.97", "the saddle": "Si37 5.80 5.57 13.78; Si43 1.97 5.52 13.73; Si45 3.85 2.20 13.81; Si46 3.92 4.43 14.60; H64 3.31 5.22 15.98; F73 5.01 3.61 16.12; H74 4.99 4.33 17.01; F75 4.66 5.20 17.66; H76 3.84 5.35 16.75", "the path's end": "Si37 5.78 5.55 13.78; Si43 1.91 5.56 13.76; Si45 3.85 2.20 13.76; Si46 3.84 4.43 14.47; H64 3.06 7.16 18.29; F73 3.81 4.42 16.12; H74 5.00 5.06 17.18; F75 5.75 5.44 17.58; H76 3.78 7.02 18.41"}, "run_times": ["search for the step's paths with the learned potential PET-MAD and D3(BJ) (76 atoms): 815 s on 16 vCPUs (Intel Xeon).", "starts for a second search with the learned potential PET-MAD and D3(BJ) (76 atoms): 406 s on 8 vCPUs (AMD EPYC).", "searches for saddles and their ends with a learned potential, and not DFT (76 atoms): 23 s on one shared H100.", "single points on a second search's paths with the learned potential PET-MAD and D3(BJ) (76 atoms): 56 s on 4 vCPUs (AMD EPYC).", "r²SCAN+rVV10 relaxation, with the learned potential PET-MAD choosing the steps, 9 runs (72 to 76 atoms): 25 to 138 s each on 16 vCPUs (AMD EPYC, Intel Xeon).", "r²SCAN+rVV10 single point, with a search for lower electronic states, 12 runs (72 to 76 atoms): 41 to 98 s each on 16 vCPUs (AMD EPYC).", "r²SCAN+rVV10 relaxation of a molecule in the DFT code, with the learned potential PET-MAD choosing the steps, 3 runs (2 atoms): 11 to 27 s each on 8 vCPUs (AMD EPYC, Intel Xeon).", "r²SCAN+rVV10 single point of a molecule in the DFT code, with a search for lower electronic states, 3 runs (2 atoms): 17 s each on 8 vCPUs (AMD EPYC).", "r²SCAN+rVV10 search for saddles and their ends in the DFT code, with the learned potential PET-MAD choosing the steps (76 atoms): 664 s on 16 vCPUs (AMD EPYC).", "search for the lowest product with the learned potential PET-MAD and D3(BJ), 2 runs (74 to 76 atoms): 58 to 122 s each on 16 vCPUs (AMD EPYC, Intel Xeon).", "first guesses at the step's saddles with the learned potential PET-MAD and D3(BJ) (74 atoms): 137 s on 16 vCPUs (Intel Xeon).", "relaxations with a learned potential, and not DFT (72 atoms): 8 s on one shared H100.", "checks of the proposed structures with the learned potential PET-MAD and D3(BJ) (74 atoms): 20 s on 8 vCPUs (AMD EPYC).", "rev-vdW-DF2 single point of a molecule in the DFT code, with a search for lower electronic states, 3 runs (2 atoms): 9 to 12 s each on 8 vCPUs (AMD EPYC).", "RPBE single point of a molecule in the DFT code, with a search for lower electronic states, 3 runs (2 atoms): 5 to 6 s each on 8 vCPUs (AMD EPYC).", "HSE06-D3(BJ) single point of a molecule in the DFT code, with a search for lower electronic states, 3 runs (2 atoms): 12 to 20 s each on 8 vCPUs (AMD EPYC, Intel Xeon).", "ωB97M-V single point of a molecule in the DFT code, with a search for lower electronic states, 3 runs (2 atoms): 29 to 30 s each on 8 vCPUs (AMD EPYC).", "rev-vdW-DF2 single point, with a search for lower electronic states (72 atoms): 31 s on 16 vCPUs (AMD EPYC).", "RPBE single point, with a search for lower electronic states (72 atoms): 23 s on 16 vCPUs (AMD EPYC).", "HSE06-D3(BJ) single point, with a search for lower electronic states (72 atoms): 13 s on one H200.", "ωB97M-V single point, with a search for lower electronic states (72 atoms): 43 s on one H200.", "rev-vdW-DF2 single points on 4 structures in the DFT code, with a search for lower electronic states (76 atoms): 186 s on 16 vCPUs (AMD EPYC).", "RPBE single points on 4 structures in the DFT code, with a search for lower electronic states (76 atoms): 213 s on 16 vCPUs (Intel Xeon).", "HSE06-D3(BJ) single points on 4 structures in the DFT code, with a search for lower electronic states (76 atoms): 80 s on one H200.", "ωB97M-V single points on 4 structures in the DFT code, with a search for lower electronic states (76 atoms): 181 s on one H200.", "r²SCAN+rVV10 force constants by finite differences in the DFT code, 5 runs (72 to 76 atoms): 147 to 836 s each on 16 vCPUs (AMD EPYC, Intel Xeon).", "r²SCAN+rVV10 force constants by finite differences in the DFT code, 3 runs (2 atoms): 23 to 28 s each on 8 vCPUs (AMD EPYC).", "single points of a molecule or a capped cluster in HSE06-D3(BJ), ωB97M-V, r²SCAN+rVV10, in a triple-zeta basis, in the DFT code, 8 runs (2 to 18 atoms): 3 to 17 s each on 8 vCPUs (AMD EPYC, Intel Xeon).", "CCSD(T) of a molecule or a capped cluster in a triple-zeta basis, with MP2 in a quadruple-zeta one, in the DFT code, 5 runs (2 to 14 atoms): 3 to 41 s each on 8 vCPUs (AMD EPYC).", "CCSD(T) of a molecule or a capped cluster in a triple-zeta basis, with MP2 in a quadruple-zeta one, in the DFT code, 3 runs (18 atoms): 32 to 70 s each on 16 vCPUs (AMD EPYC, Intel Xeon)."]}